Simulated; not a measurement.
{"film": "amorphous InGaZnO₄", "defect": "one H in an oxygen vacancy", "method": "Plane-wave PAW DFT in VASP 6.6.1, with the potentials In_d, Ga_d_GW, Zn, O and H, at 450 eV, in a periodic amorphous cell of about 72 metal atoms, made self-consistent at the one k-point (¼, ¼, ¼). Each run begins with a rough one in PBEsol, which in a charged cell gives a BRMIX warning, as it starts from neutral atoms. Every run is a single point at a structure that r²SCAN relaxed in our DFT code, in a cell that a learned potential had quenched. A defect's structure is a minimum from a search about one site. It needn't be the lowest there, nor its charge the stable one. The cell has one defect for about 100 O, and a uniform background cancels any charge. Its O are matched to the perfect film's by the least movement, which also names any vacant site, and a distance from the defect is from the nearest of that site and its H. r²SCAN and LAK are meta-GGAs, and HSE06 is a screened hybrid. A shift is a core electron's binding energy, as XPS sees it, less its element's mean in the perfect cell. An initial-state shift has no hole, and is that of the depth of r²SCAN's 1s level, for the metals too. A shift with the hole comes from the cost in total energy of taking an electron from one atom's O 1s, In 3d, Ga 2p or Zn 2p shell and out of the cell, while the valence electrons relax, without spin, and the atoms and the other core electrons are held. That cost less the 1s level's depth is set against its mean over eight O, or two atoms of that metal, drawn at random from the perfect cell, and the difference is added to the initial-state shift. A defect's cell is aligned with the perfect one on the levels of the half of the atoms that lie furthest from the defect. The atoms described are any hydroxyl's O, the nearest metal to any H on metal and, where electrons are trapped, the nearby metal or pair of metals whose spheres gain most s electrons in r²SCAN. Beside an H, those must also match the metals that hold the electrons in our DFT code. If that leaves no O or no metal, the most changed one is added, which is that within 4 Å whose 1s level the defect moves most, up or down. In, Ga and Zn count as bonded to O within 2.65, 2.35 and 2.5 Å, and to H within 2.45, 2.2 and 2.25, and H to O within 1.3.", "film's_making": "The film is modelled by 8 cubic, periodic and stoichiometric cells of 168 atoms, with no surface and no hydrogen of their own. A learned potential cooled each from a melt, at 10 K/ps from 1,900 to 700 K, at no pressure. r²SCAN relaxed the cells to zero pressure, though a cube keeps a shear stress of about 1 GPa, and aged them: it put a vacancy (neutral, and +2) or a proton at each O, or a hydride beside each metal atom, relaxed, undid that and relaxed again, and kept any form that was over 0.04 eV lower with no O–O or metal–metal bond. A wider search can still find lower ones. A sputtered or ALD film isn't made so, and its structure may differ.", "known_errors": "An initial-state shift can have the wrong sign beside a defect: in our first 450 or so defects, r²SCAN's hole added 0.4 to 1.0 eV at a hydroxyl, and took 0.3 to 1.0 eV from a metal with trapped electrons, 0.2 ± 0.1 from a hydride's metal and 0.1 ± 0.2 from an O beside a vacancy. Beside a charged defect that was alone, with no free carriers, the shifts would be roughly 0.2 eV higher for each positive charge and lower for each negative one, which can be 100% of them, and that isn't added. The few drawn atoms leave the zero of the shifts with a hole unsure by about 0.04 eV, or 8% of a shift of 0.5 eV. In five defects' cells, a cutoff of 600 eV or four k-points moved r²SCAN's shifts by at most 0.01 eV, or 2% of their mean size. Between gases, such shifts were within about 5% of those of PySCF with all electrons, though each metal had only two or three gases. No larger cell was tried, and no second code has repeated a film.", "lab_check": "Against hydroxyls' measured O 1s shifts in eight crystalline hydroxides and oxyhydroxides, r²SCAN's were 14% (0.16 eV) off on average, mostly too small, which passes our bar of 25%. LAK's and HSE06's were 12% off. In amorphous InGaZnO₄, ZnGa₂O₄ and ZnAl₂O₄, seven separations of O 1s from a metal's line, less the same in that metal's own oxide, were 92% (0.23 eV) off in r²SCAN, which misses that bar, though the sources themselves scatter by 0.1 to 0.3 eV. The shifts of metal–metal bonds in GaSe and InSe had the right sign and were 33% too small, but are too few for a test. No shift at a vacancy or a hydride was checked.", "series": "XPS shifts: single H atoms in oxygen vacancies in amorphous InGaZnO₄", "cell": {"name": "cell 4, site 162", "atoms_with_no_defect": "In24 Ga24 Zn24 O96", "side_Å": 12.96, "film's_density_g/cm³": 5.84}, "charge": "+1", "hydrogen_is": "H on metal", "metals_about_the_vacant_site_in_the_perfect_film": "InGaZn", "atoms_within_4_Å_of_the_defect_or_described_below,_by_their_numbers_in_this_cell,_xyz_in_Å": "the vacant site: 0.30 0.19 0.23; H 167: 0.00 0.00 0.00; Ga 26: -1.15 0.14 -1.15; Zn 56: 0.28 -1.74 0.55; In 6: 0.15 1.53 2.28; O 78: 1.76 -1.30 1.75; O 128: 1.38 -1.71 -1.38; O 159: 0.63 2.77 0.59; O 112: -0.79 1.76 -1.85; O 148: -1.65 -1.48 1.50; Ga 27: 0.82 2.45 -1.24; O 79: -2.85 0.08 -0.40; O 86: -1.34 -1.22 -2.36; Ga 28: 2.37 -0.26 -1.99; O 157: -1.93 1.57 1.96; O 74: 2.34 1.54 2.23; In 12: 3.33 -0.02 1.22; O 95: 1.87 1.45 -2.36; Ga 41: -2.97 0.03 1.56; O 98: -0.57 -3.38 -0.10; O 119: -0.06 -0.08 3.64; O 101: 3.73 -0.08 -0.76; Ga 46: 1.53 -1.22 3.57; In 11: -0.43 -3.09 -2.31; Zn 58: -3.17 -1.52 -1.81; Zn 57: 2.41 3.34 1.42", "atoms": [{"line": "O 1s of atom 78", "is": "the most changed O within 4 Å", "neighbours_(and_how_many_O_each_metal_has)": "Ga at 1.84 Å (4 O), Zn at 1.95 Å (4 O), In at 2.09 Å (5 O)", "from_the_defect_Å": 2.58, "in_the_perfect_film": "Ga at 1.85 Å (4 O), Zn at 2.05 Å (5 O), In at 2.16 Å (5 O), Zn at 2.23 Å (4 O)", "moved_from_there_Å": 0.43, "initial-state_shift_in_r²SCAN_eV": 0.44, "of_which_the_change_from_the_perfect_film_eV": -0.31, "shift_with_the_hole_eV": {"r²SCAN": 0.44, "LAK": 0.48, "HSE06": 0.46}}, {"line": "Ga 2p of atom 26", "is": "the nearest metal to an H on metal", "neighbours": "O at 1.81, 1.83 and 1.86 Å; H at 1.63 Å; nearest metal Zn at 2.69 Å", "from_the_defect_Å": 1.63, "in_the_perfect_film": "O at 1.81, 1.85, 1.86 and 1.87 Å; nearest metal Zn at 2.71 Å", "moved_from_there_Å": 0.16, "initial-state_shift_in_r²SCAN_eV": 0.23, "of_which_the_change_from_the_perfect_film_eV": 0.41, "shift_with_the_hole_eV": {"r²SCAN": 0.1, "LAK": 0.07, "HSE06": 0.1}}], "other_atoms_within_4_Å": {"columns": "the atom (and its neighbours), its distance from the defect in Å, its initial-state shift in r²SCAN, and the change in that from the perfect film, in eV", "rows": ["Zn 56 (4 O and 1 H, was 5 O) 1.84 0.59 0.47", "In 6 (5 O, was 6 O) 2.45 0.45 0.41", "O 128 (InGa2Zn) 2.60 0.38 0.15", "O 159 (InGaZn, was InGa2Zn) 2.63 0.09 0.13", "O 112 (InGa2) 2.67 0.01 0.21", "O 148 (InGa2Zn) 2.68 -0.03 0.18", "Ga 27 (4 O) 2.75 0.09 0.01", "O 79 (InGa2Zn) 2.88 -0.02 0.05", "O 86 (InGaZn) 2.98 -0.16 0.12", "Ga 28 (4 O) 3.07 0.17 0.09", "O 157 (In2Ga) 3.14 0.09 0.16", "O 74 (In2Zn2) 3.16 0.49 -0.01", "In 12 (5 O) 3.19 0.68 -0.04", "O 95 (Ga2Zn) 3.28 0.37 0.09", "Ga 41 (5 O) 3.35 -0.02 0.07", "O 98 (In2GaZn) 3.43 0.11 0.06", "O 119 (In3Ga) 3.44 0.28 0.08", "O 101 (InGaZn) 3.58 0.43 0.14", "Ga 46 (4 O) 3.83 -0.05 -0.11", "In 11 (6 O) 3.88 -0.05 0.04", "Zn 58 (4 O) 3.95 0.08 0.07", "Zn 57 (4 O) 3.98 0.03 0.03"]}, "initial-state_shifts_in_r²SCAN_of_the_cell's_95_O": {"mean_change_from_the_perfect_film_of_the_13_within_4_Å_eV": 0.08, "greatest_eV": {"here": 1.11, "at_the_same_sites_in_the_perfect_film": 1.13}, "number_over_+0.8_eV": {"here": 2, "at_the_same_sites_in_the_perfect_film": 1}}, "rough_addition_to_the_shifts_beside_the_defect_if_it_were_alone,_with_no_background_or_free_carriers,_as_a_point_charge_in_the_film's_calculated_static_permittivity_eV": 0.2, "mean_seconds_for_one_hole_on_16_vCPUs,_with_the_last_two_starting_from_r²SCAN's_orbitals": {"the start in PBEsol": 284, "r²SCAN": 424, "LAK": 523, "HSE06": 2755}, "run_times": ["r²SCAN ground state, with core levels and field gradients, in VASP, 2 runs (168 atoms): 620 to 1,881 s each on 16 vCPUs (AMD EPYC, Intel Xeon).", "single points with a core hole in r²SCAN, then LAK, then HSE06, in VASP, 2 runs (168 atoms): 3,561 to 4,413 s each on 16 vCPUs (Intel Xeon).", "LAK ground state, with core levels and field gradients, in VASP (168 atoms): 535 s on 16 vCPUs (Intel Xeon).", "HSE06 ground state, with core levels and field gradients, in VASP (168 atoms): 3,319 s on 16 vCPUs (AMD EPYC)."]}